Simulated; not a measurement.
{"formula": "Ti2TaNi2Al5", "space_group": "P4/mbm", "property": "plasma frequency and Fermi velocity", "method": {"name": "r²SCAN", "program": "The DFT code and BoltzTraP2 26.3.1", "known_error": "In our tests on 28 metals, its plasma frequencies missed the measured ones by 13% in the median and were mostly too high, most of all in the magnets Fe and FeSn, at 1.7 and 2.6 times the measured."}, "notes": ["BoltzTraP2 interpolated the bands from 195 irreducible k-points. The sums over the Fermi surface are at 300 K, without spin–orbit coupling. The plasma frequency is Drude's, unscreened. All electrons are taken to have one mean free path λ, which isn't calculated. Correlations that make electrons heavier are left out."], "values": {"plasma_frequency_eV": 2.65, "rms_fermi_velocity_1e5_m_per_s": 2.44, "resistivity_times_mean_free_path_1e-16_ohm_m2": 18.4, "lowest_plasma_frequency_eV": 2.6, "highest_plasma_frequency_eV": 2.76, "resistivity_times_mean_free_path_along_best_axis_1e-16_ohm_m2": 17.2, "resistivity_times_mean_free_path_along_worst_axis_1e-16_ohm_m2": 19.0}, "structure": {"cell": {"a": 8.643, "c": 3.925}, "sites": [["Ti", "4g", 0.1768, 0.6768, 0], ["Ta", "2a", 0, 0, 0], ["Ni", "4g", 0.3806, 0.8806, 0], ["Al", "2c", 0, 0.5, 0.5], ["Al", "8j", 0.0701, 0.2099, 0.5]], "relaxed_in": "r²SCAN", "starting_structure": "a calculated one from the Alexandria database"}, "ground_state": {"method": "r²SCAN", "program": "dft", "energy_above_hull_meV_per_atom": 104, "magnetic_order": "none"}, "notes_on_the_results": {"notes": ["The plasma frequency is 2.60 eV in the ab plane and 2.76 along c, with a root mean square of 2.65. On their own k-mesh, these sums have 0.66 states per eV and atom at the Fermi level.", "The resistivity times λ is 19.0 × 10⁻¹⁶ Ω m² in the ab plane and 17.2 along c, with a harmonic mean of 18.4."]}, "run_times": {"this_property": ["r²SCAN single point with band energies, 5 runs (20 atoms, 160 k-points): from 12 s (bands at 40 k-points) to 51 s (bands at 320 k-points) on 16 vCPUs (Intel Xeon), summing to 2.4 min.", "BoltzTraP2, band interpolation and Boltzmann transport, 3 runs (20 atoms, 10 bands): from 3 s (40 irreducible k-points) to 4 s (195 irreducible k-points) on 4 vCPUs (AMD EPYC), summing to 10 s.", "Together these used 40 vCPU-minutes."]}}